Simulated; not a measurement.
{"material": "amorphous SiO₂/largely crystalline HfO₂ with an oxide layer of 50% Ga and 50% Mo", "family": "dipole layers between amorphous silica and largely crystalline hafnia", "design": {"dopant": "Ga", "codopant": "Mo", "share": 50}, "added_cations_1e14_per_cm2": {"Ga": 3.63, "Mo": 3.63}, "method": "Learned potentials made this structure. NEP89 quenched the two films, and PET-MAD relaxed them, and then, with every mass set to 25 u, melted the middle of the stack at 5000 K, held it at 3200 K for 4.5 ps, cooled it to 1400 K in 9 ps and then to 100 K, and relaxed it. r²SCAN at 500 eV (PAW, Γ point, dipole correction) then relaxed it for up to 12 steps, towards 0.12 eV/Å. Atoms tagged 0 stayed where the potentials put them, and those tagged 2 moved as one body. The undoped stacks' and crystalline oxides' values were calculated beforehand in the DFT code, with the same PAW files. A threshold shift is the vacuum step of a blank, which is the same stack with a layer of HfO₂, less this stack's.", "check_against_measurements": "This method missed its check: for six elements, differences between mean shifts were 0.32 V off, where 0.25 was allowed and predicting no change gives 0.44. That supports a large change's direction, and not its size. The other quantities are unchecked. No measured shift was compared for Ga. No measured shift was compared for Mo.", "limits": "There is no silicon channel, gate metal or fixed charge, and the layer was put at the interface by hand. The potentials have no explicit long-range electrostatics. PET-MAD's energies favour large dipoles more than r²SCAN's do, so it probably exaggerates differences between layers. The slab's free faces can set its gap. The melt's height is fixed by an assumed volume for each oxide, which the added thickness mostly repeats.", "note": "This is one small glass. Its step scatters from glass to glass by 0.6 to 1.2 V, depending on the layer, so only the mean of many is a prediction. A state's shares are as the DFT code divides it among the atoms, and another division would give other shares.", "zero_of_the_shifts": "The blank only adds HfO₂ to HfO₂, which should shift nothing, yet its vacuum step lies 0.26 ± 0.05 V from that of the stack with no layer, for an unknown cause. So the zero of these shifts is unsure by about that much, and those from the blank were mostly more negative than the measured ones.", "threshold_shift_of_all_cells_V": {"mean": -0.004, "standard_error": 0.075, "cells": 128, "mean_from_the_stack_with_no_layer": 0.261}, "r2SCAN": {"vacuum_step_hafnia_less_silica_eV": -2.113, "slab_gap_eV": 2.7, "highest_filled_state_shares": {"O": 0.97, "Si": 0.03, "Hf": 0.01, "Ga": 0.0, "Mo": 0.0}, "lowest_empty_state_shares": {"O": 0.37, "Si": 0.0, "Hf": 0.01, "Ga": 0.03, "Mo": 0.58}, "threshold_shift_V": 1.379, "largest_force_left_eV_per_angstrom": 0.047, "dopants": {"Ga": {"effective_coordination_number": 4.17, "oxygen_bond_angstrom": 1.866, "share_of_its_oxygens_on_Si": 0.08, "share_of_its_oxygens_on_Hf": 0.62}, "Mo": {"effective_coordination_number": 4.01, "oxygen_bond_angstrom": 1.789, "share_of_its_oxygens_on_Si": 0.06, "share_of_its_oxygens_on_Hf": 0.47}}, "Si_O_Si_bridges": 45, "oxygens_on_one_Si": 6, "O_O_bonds": 0}, "structure_from_the_learned_potentials": {"cell_angstrom": [10.5, 10.5, 30.0], "elements": "O O Si O O O O O O O Si O O O Si Si O O Si Si O O Si Si O O Si O Si Si O Si Si Si Si Si O Si Si O Si O Si O O O O O Si O O O O O O Si O O O O O O O Si O O Si O O O O O O Hf Hf Hf O O O Hf O O O O O Hf O O O Hf Hf Hf O O O Hf O O O O O Hf O O O O O O O Hf O O O O Hf O Hf O O Hf Hf O O O Hf O O O O O Hf O Hf Hf Hf Hf O Hf O O O Hf O Hf Ga O Ga Mo O O O O Mo Mo O O O O O O O O Mo O Ga O O O Ga O", "tags": "10100010110100101111011010000011100011111111101011110000100000100001011122112221211122111112122221211212212122121111121221112222222111121112222111111111111111111111111111", "positions_angstrom": [[8.352, 8.684, 10.152], [10.096, 2.97, 6.235], [0.963, 9.807, 11.394], [10.276, 7.886, 8.358], [8.275, 9.634, 7.714], [0.673, 5.413, 7.476], [8.274, 4.662, 10.604], [6.567, 9.819, 5.57], [1.079, 6.219, 9.889], [0.901, 0.787, 12.052], [7.968, 6.648, 6.584], [5.755, 6.257, 13.502], [10.433, 0.871, 7.779], [6.603, 4.826, 8.576], [6.187, 7.2, 12.27], [10.237, 1.318, 6.224], [0.41, 5.235, 15.022], [0.925, 2.722, 13.725], [7.833, 1.483, 11.931], [2.069, 5.49, 10.935], [8.426, 7.992, 5.728], [3.93, 1.994, 11.231], [5.128, 2.874, 11.914], [3.906, 7.888, 8.134], [3.267, 6.537, 11.255], [9.047, 0.356, 5.6], [1.273, 0.52, 8.61], [5.052, 3.951, 6.754], [8.095, 9.594, 6.102], [8.754, 8.41, 8.666], [5.724, 3.888, 10.813], [3.633, 8.126, 11.169], [3.185, 2.618, 9.927], [2.573, 0.771, 6.07], [4.541, 2.48, 7.205], [5.128, 10.182, 6.235], [2.361, 9.022, 11.699], [0.107, 2.154, 12.462], [8.514, 8.989, 11.712], [7.648, 7.907, 12.552], [6.73, 4.984, 10.197], [4.991, 8.311, 12.038], [1.282, 6.026, 13.77], [2.683, 4.129, 10.297], [1.22, 5.319, 12.32], [2.347, 10.496, 7.506], [6.385, 1.991, 12.441], [4.578, 6.407, 7.985], [9.18, 3.386, 10.179], [10.472, 3.148, 11.157], [6.342, 6.41, 10.843], [8.231, 2.063, 10.442], [7.896, 7.128, 8.153], [5.435, 1.147, 6.917], [3.135, 2.264, 6.409], [9.962, 4.317, 7.197], [7.777, 10.389, 11.964], [4.354, 2.448, 8.811], [2.32, 7.533, 7.895], [6.473, 6.124, 6.226], [8.878, 5.3, 6.474], [1.109, 0.936, 5.389], [3.99, 8.505, 9.626], [0.96, 6.769, 8.37], [9.624, 3.639, 8.644], [4.681, 8.892, 7.12], [5.628, 5.337, 7.377], [1.898, 1.806, 9.381], [3.78, 10.468, 5.311], [10.122, 9.054, 11.941], [2.805, 8.596, 19.012], [0.89, 9.964, 9.77], [5.854, 5.747, 22.679], [7.109, 2.245, 24.26], [3.353, 1.037, 19.345], [0.589, 2.017, 20.552], [8.577, 5.749, 22.865], [5.855, 2.246, 22.678], [5.817, 0.496, 24.635], [1.274, 8.788, 20.57], [5.815, 7.502, 24.634], [3.765, 9.05, 16.359], [10.0, 1.729, 18.851], [8.888, 3.788, 16.411], [0.562, 3.998, 24.626], [9.693, 7.497, 23.153], [9.936, 7.772, 20.988], [9.174, 7.117, 15.944], [8.586, 5.898, 19.693], [2.05, 5.216, 16.985], [6.995, 5.737, 20.72], [7.111, 9.244, 24.26], [4.665, 0.703, 20.998], [3.329, 2.248, 22.874], [5.857, 9.242, 22.677], [9.692, 3.997, 23.152], [0.563, 0.497, 24.627], [7.336, 3.843, 20.95], [8.579, 9.246, 22.866], [10.268, 3.88, 20.945], [5.164, 10.1, 18.764], [4.441, 7.5, 23.164], [7.201, 8.065, 20.407], [8.258, 7.496, 24.683], [3.004, 3.998, 24.686], [4.54, 7.533, 21.031], [5.816, 4.0, 24.635], [0.449, 5.396, 18.293], [8.256, 3.997, 24.679], [1.854, 9.246, 24.26], [8.334, 10.094, 18.152], [0.562, 7.497, 24.627], [1.68, 7.278, 16.706], [3.473, 1.291, 15.112], [1.682, 2.253, 15.452], [6.551, 2.046, 18.747], [6.496, 2.098, 20.665], [0.605, 5.741, 22.67], [5.675, 5.906, 19.174], [1.855, 5.745, 24.259], [7.11, 5.747, 24.26], [7.246, 5.616, 16.548], [6.071, 0.836, 16.227], [0.08, 9.27, 19.012], [9.692, 0.498, 23.154], [3.327, 9.25, 22.874], [3.003, 0.498, 24.689], [3.327, 5.749, 22.873], [0.602, 2.245, 22.672], [8.258, 0.496, 24.682], [4.443, 0.498, 23.165], [9.835, 0.365, 21.095], [4.486, 5.052, 14.457], [8.748, 9.405, 20.119], [5.603, 9.263, 20.534], [4.443, 4.0, 23.163], [1.828, 6.761, 20.538], [10.491, 5.718, 20.135], [4.501, 4.182, 21.067], [0.604, 9.243, 22.672], [8.575, 2.246, 22.866], [1.856, 2.247, 24.258], [3.001, 7.498, 24.687], [3.657, 5.788, 20.295], [6.661, 0.386, 17.955], [1.948, 0.21, 20.564], [0.271, 7.906, 15.549], [5.954, 6.44, 17.381], [2.308, 2.614, 19.807], [7.218, 0.182, 20.682], [0.652, 7.503, 13.843], [4.412, 3.68, 13.086], [9.01, 5.344, 15.487], [2.388, 9.015, 17.305], [3.048, 3.828, 15.645], [8.33, 5.145, 13.979], [1.214, 3.361, 17.08], [4.538, 6.164, 16.351], [3.21, 5.27, 18.507], [5.629, 3.536, 15.531], [2.79, 6.05, 14.299], [9.06, 1.901, 12.921], [4.793, 2.078, 16.081], [4.138, 2.216, 17.698], [10.154, 0.08, 17.594], [0.647, 9.49, 16.331], [2.202, 0.344, 17.738], [10.378, 1.393, 16.255], [10.02, 2.841, 17.431], [6.343, 8.079, 17.369]]}, "structure_after_r2SCAN": {"cell_angstrom": [10.5, 10.5, 30.0], "elements": "O O Si O O O O O O O Si O O O Si Si O O Si Si O O Si Si O O Si O Si Si O Si Si Si Si Si O Si Si O Si O Si O O O O O Si O O O O O O Si O O O O O O O Si O O Si O O O O O O Hf Hf Hf O O O Hf O O O O O Hf O O O Hf Hf Hf O O O Hf O O O O O Hf O O O O O O O Hf O O O O Hf O Hf O O Hf Hf O O O Hf O O O O O Hf O Hf Hf Hf Hf O Hf O O O Hf O Hf Ga O Ga Mo O O O O Mo Mo O O O O O O O O Mo O Ga O O O Ga O", "tags": "10100010110100101111011010000011100011111111101011110000100000100001011122112221211122111112122221211212212122121111121221112222222111121112222111111111111111111111111111", "positions_angstrom": [[8.395, 8.764, 10.148], [10.096, 2.97, 6.235], [1.032, 9.809, 11.388], [10.276, 7.886, 8.358], [8.275, 9.634, 7.714], [0.673, 5.413, 7.476], [8.316, 4.664, 10.611], [6.567, 9.819, 5.57], [1.106, 6.218, 9.895], [0.906, 0.787, 12.048], [7.968, 6.648, 6.584], [5.933, 6.249, 13.414], [10.433, 0.871, 7.779], [6.603, 4.826, 8.576], [6.292, 7.23, 12.195], [10.237, 1.318, 6.224], [0.675, 5.281, 15.048], [1.135, 2.726, 13.704], [7.958, 1.511, 11.981], [2.134, 5.517, 10.925], [8.426, 7.992, 5.728], [3.976, 2.002, 11.231], [5.203, 2.851, 11.901], [3.906, 7.888, 8.134], [3.336, 6.571, 11.21], [9.047, 0.356, 5.6], [1.273, 0.52, 8.61], [5.052, 3.951, 6.754], [8.095, 9.594, 6.102], [8.754, 8.41, 8.666], [5.778, 3.904, 10.831], [3.707, 8.157, 11.15], [3.201, 2.617, 9.934], [2.573, 0.771, 6.07], [4.541, 2.48, 7.205], [5.128, 10.182, 6.235], [2.457, 9.073, 11.69], [0.211, 2.201, 12.482], [8.631, 9.001, 11.711], [7.741, 7.918, 12.512], [6.776, 4.988, 10.183], [5.075, 8.324, 12.012], [1.531, 6.07, 13.808], [2.728, 4.138, 10.311], [1.372, 5.375, 12.364], [2.347, 10.496, 7.506], [6.466, 1.962, 12.419], [4.578, 6.407, 7.985], [9.248, 3.401, 10.197], [10.554, 3.203, 11.176], [6.409, 6.444, 10.772], [8.344, 2.056, 10.482], [7.896, 7.128, 8.153], [5.435, 1.147, 6.917], [3.135, 2.264, 6.409], [9.962, 4.317, 7.197], [7.985, 10.419, 12.067], [4.354, 2.448, 8.811], [2.32, 7.533, 7.895], [6.473, 6.124, 6.226], [8.878, 5.3, 6.474], [1.109, 0.936, 5.389], [4.032, 8.537, 9.608], [0.96, 6.769, 8.37], [9.624, 3.639, 8.644], [4.681, 8.892, 7.12], [5.628, 5.337, 7.377], [1.907, 1.803, 9.398], [3.78, 10.468, 5.311], [10.24, 8.974, 11.931], [3.287, 8.76, 19.026], [0.922, 9.954, 9.768], [6.392, 5.884, 22.697], [7.647, 2.382, 24.278], [3.823, 1.126, 19.314], [1.099, 2.145, 20.561], [9.116, 5.886, 22.884], [6.393, 2.382, 22.696], [6.355, 0.633, 24.653], [1.759, 8.929, 20.592], [6.354, 7.638, 24.653], [4.156, 9.144, 16.358], [10.488, 1.841, 18.882], [9.223, 3.9, 16.514], [1.1, 4.134, 24.645], [10.232, 7.634, 23.172], [10.437, 7.917, 21.012], [9.552, 7.183, 16.058], [9.083, 6.038, 19.73], [2.495, 5.315, 16.997], [7.482, 5.879, 20.723], [7.65, 9.38, 24.278], [5.15, 0.848, 21.0], [3.868, 2.385, 22.893], [6.396, 9.379, 22.695], [10.23, 4.134, 23.17], [1.101, 0.633, 24.646], [7.802, 3.982, 20.943], [9.117, 9.383, 22.885], [10.785, 4.013, 20.974], [5.656, 10.241, 18.77], [4.98, 7.637, 23.183], [7.697, 8.215, 20.408], [8.797, 7.632, 24.702], [3.542, 4.134, 24.705], [5.049, 7.672, 21.049], [6.354, 4.136, 24.654], [0.947, 5.504, 18.346], [8.795, 4.134, 24.697], [2.392, 9.383, 24.278], [8.783, 10.215, 18.166], [1.1, 7.634, 24.646], [2.07, 7.387, 16.755], [3.783, 1.336, 15.168], [2.002, 2.332, 15.418], [7.116, 2.167, 18.732], [6.959, 2.241, 20.641], [1.143, 5.878, 22.689], [6.122, 6.056, 19.202], [2.394, 5.882, 24.277], [7.649, 5.884, 24.278], [7.546, 5.699, 16.609], [6.436, 0.955, 16.212], [0.558, 9.399, 19.027], [10.231, 0.635, 23.172], [3.865, 9.386, 22.893], [3.541, 0.634, 24.708], [3.866, 5.886, 22.891], [1.14, 2.382, 22.691], [8.797, 0.632, 24.7], [4.981, 0.635, 23.184], [10.364, 0.478, 21.118], [4.773, 5.04, 14.429], [9.233, 9.552, 20.137], [6.105, 9.406, 20.545], [4.982, 4.136, 23.181], [2.329, 6.907, 20.552], [10.984, 5.852, 20.168], [4.998, 4.31, 21.08], [1.142, 9.379, 22.691], [9.113, 2.383, 22.884], [2.394, 2.383, 24.277], [3.54, 7.634, 24.706], [4.154, 5.919, 20.309], [7.121, 0.528, 17.902], [2.44, 0.336, 20.572], [0.625, 7.991, 15.626], [6.23, 6.528, 17.369], [2.8, 2.721, 19.779], [7.714, 0.329, 20.713], [0.978, 7.575, 13.919], [4.532, 3.635, 13.119], [9.313, 5.432, 15.555], [2.793, 9.122, 17.319], [3.459, 3.828, 15.707], [8.571, 5.27, 14.067], [1.576, 3.49, 17.036], [4.833, 6.206, 16.307], [3.673, 5.41, 18.521], [6.005, 3.607, 15.453], [3.026, 5.996, 14.372], [9.158, 2.013, 12.975], [5.134, 2.178, 16.053], [4.638, 2.328, 17.73], [10.597, 0.197, 17.619], [1.046, 9.596, 16.351], [2.611, 0.466, 17.73], [10.744, 1.503, 16.275], [10.41, 2.956, 17.463], [6.624, 8.164, 17.303]]}, "run_times": ["melt and quench of 2 cells with the learned potential PET-MAD, 64 runs (170 atoms): 2,516 to 6,238 s each on 4 vCPUs (AMD EPYC, Intel Xeon).", "r²SCAN relaxation, 128 runs (170 atoms): 104 to 777 s each on 16 vCPUs (AMD EPYC, Intel Xeon).", "HSE06 single point, 4 runs (170 atoms): 717 to 987 s each on 16 vCPUs (AMD EPYC, Intel Xeon)."]}